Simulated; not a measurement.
{"formula": "Sr2ZnSn2OS6", "space_group": "P-42_1m", "property": "the gap and the moments in a hybrid functional", "method": {"name": "a hybrid functional, starting from the crystal as relaxed in r²SCAN", "program": "dft", "settings": {"hybrid": "r2SCANh"}, "run_in": "r²SCANh", "as_run": ["The DFT code calculated the crystal as relaxed in r²SCAN, with no atom moved, in r²SCANh, which has 10% exact exchange at every range, with the rest of exchange and correlation from r²SCAN."], "in_general": "Bands and any moments are made self-consistent in the hybrid from the ground state's magnetic order, with atoms held and without spin–orbit coupling. The less a crystal screens, the more exact exchange it needs. In our tests against 125 nonmagnetic solids' measured gaps, HSE06 was mostly nearer where PBE0 gave under 5 eV, which averaged 0.5 too wide. PBE0 was nearer above. Beyond 6.5 eV both fell short. The DFT code gives the levels and the moments, and our own scripts find the band edges among them."}, "notes": ["The DFT code calculated the crystal as relaxed in r²SCAN, with no atom moved, in r²SCANh, which has 10% exact exchange at every range, with the rest of exchange and correlation from r²SCAN."], "values": {"band_gap_by_r²SCANh_in_eV": 3.11}, "structure": {"cell": {"a": 9.702, "c": 6.367}, "sites": [["Sr", "4e", 0.1569, 0.6569, 0.4906], ["Zn", "2a", 0, 0, 0], ["Sn", "4e", 0.3669, 0.8669, 0.931], ["O", "2c", 0, 0.5, 0.2094], ["S", "4e", 0.3662, 0.8662, 0.2978], ["S", "8f", 0.0631, 0.1635, 0.2489]], "relaxed_in": "r²SCAN", "starting_structure": "a measured one from the Crystallography Open Database"}, "notes_on_the_results": {"notes": ["Band gap (r²SCANh): 3.11 eV, indirect, from M to Γ. The least direct gap is 3.15 eV, at Γ. r²SCAN's own gap is 2.47 eV, and its least direct gap is 2.51 eV."]}, "run_times": {"this_calculation": ["r²SCANh single point (24 atoms, 16 k-points): 30 s on 32 vCPUs (AMD EPYC)."]}}